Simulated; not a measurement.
{"formula": "HgS2O6F2", "space_group": "P-3", "property": "refractive index and optical absorption", "method": {"name": "r²SCAN+rVV10 by independent particles, moved to HSE06's gap, without excitons, local fields, phonons or spin–orbit coupling", "program": "dft", "known_error": "In our tests on 54 crystals with direct gaps over 1.2 eV, it missed the refractive index measured below the gap by 3% on average, while Abbe numbers were about a quarter too high, and absorption near the edge was often only half the measured."}, "notes": ["Local fields would lower the index and the absorption most for light polarised perpendicular to its layers. In our tests on four layered semiconductors, that index less the one within the layers was 0.2 to 0.6 too high, so a large birefringence may be half the real one, and a small one many times too small or of the wrong sign. If p, d or f levels of Hg form a band edge, spin–orbit coupling mixes them, which can brighten a weak or forbidden transition, though not one that parity forbids.", "The remaining notes are on the crystal's structure and ground state.", "The gap in r²SCAN+rVV10 is typically 20 to 30% too narrow, by our tests."], "structure": {"cell": {"a": 5.114, "c": 7.044}, "sites": [["Hg", "1a", 0, 0, 0], ["S", "2d", "1/3", "2/3", 0.244], ["O", "6g", 0.054, 0.3947, 0.1954], ["F", "2d", "1/3", "2/3", 0.4654]], "relaxed_in": "r²SCAN+rVV10", "starting_structure": "a calculated one from the Alexandria database"}, "values": {"refractive_index_at_long_wavelengths": 1.6, "electronic_permittivity": 2.56, "refractive_index_at_589_nm": 1.62, "refractive_index_at_589_nm_by_polarisation": {"across c": 1.64, "along c": 1.57}, "birefringence_at_long_wavelengths": 0.064, "birefringence_at_589_nm": 0.067, "abbe_number": 55, "onset_of_direct_absorption_at_1_per_μm_eV": 5.48, "onset_above_band_gap_eV": 0.66, "onset_of_direct_absorption_at_10_per_μm_eV": 5.89, "direct_absorption_at_589_nm_per_μm": 0, "efficiency_of_an_ideal_solar_cell_0.5_μm_thick_by_direct_absorption_percent": 0.0}, "ground_state": {"method": "r²SCAN+rVV10", "program": "dft", "energy_above_hull_meV_per_atom": 0, "magnetic_order": "none"}, "notes_on_the_results": {"notes": ["Every transition is moved up by 1.32 eV, which makes the least direct gap 5.46 eV, as in HSE06. The band gap in HSE06 is 4.82 eV, and without phonons nothing is absorbed between the two.", "The transition across r²SCAN+rVV10's least direct gap, at M, is forbidden or nearly so: its Kane energy 2|p|²/m is under 0.01 eV. No transition at that point up to 3.0 eV higher has a mean Kane energy of 1 eV.", "The polarisations' onsets lie close together: their spread, from where one reaches 1 per μm to where all do, is 0.01 eV.", "Up to 12 eV, the mean ε₂, smoothed by 0.1 eV, has peaks of 1.3 at 6.1 eV, 0.62 at 6.9 eV, 1.6 at 8.3 eV and 4.1 at 11.0 eV.", "The onsets share the error of HSE06's gap. In our tests on crystals other than halides to which it gave 4 to 6 eV, HSE06 missed 14 measured band gaps by 0.4 eV on average, nearly always too narrow, and 28 edges of absorption by as much, either way."]}, "run_times": {"this_property": ["HSE06 single point with band energies (11 atoms, 36 k-points, bands at 2 k-points): 9 s on 16 vCPUs (AMD EPYC).", "r²SCAN+rVV10 single point with independent-particle optics (11 atoms, 150 k-points, 75-point k-mesh for the optics, 76 bands, k·p interpolation between the k-points): 25 s on 4 vCPUs (Intel Xeon).", "r²SCAN+rVV10 single point with independent-particle optics (11 atoms, 150 k-points, 1 k-point for the optics, 20 empty bands): 17 s on 4 vCPUs (AMD EPYC).", "Together these used 5.2 vCPU-minutes."]}}